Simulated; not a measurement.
{"material": "amorphous Si₆₈Ca₁₆P₁₆ oxide", "family": "silicate glasses and oxynitrides", "design": {"base": "Si", "second": "P", "second_percent": 16, "third": "Ca", "third_percent": 16, "fourth": null, "fourth_percent": 0, "nitrogen": 0}, "nominal_atomic_percent": {"Ca": 5.48, "O": 65.75, "P": 5.48, "Si": 23.29}, "method": "One cell of this glass, which learned potentials quenched from the melt and DFT then relaxed. One cell's values scatter about the glass's. Springs kept the hot anions from pairing. So fast a quench leaves more disorder than a real glass has, and the composition may really crystallise or unmix. VASP then calculated the cells in r²SCAN+rVV10 at one k-point, without spin. A cell counts as relaxed if no force is over 0.15 eV/Å. A learned potential proposes how the ions follow a strain or a field, and directions in which it slides are pinned. That can leave one cell's modulus a fifth too high. The moduli are Voigt's averages, an upper bound. Neighbours are counted within 1.32 times the cation's usual distance to its three nearest anions, and their means are over the cations. The mean bond length averages each kind of bond's median. The formation energy is from the elements' crystals and molecules, whose runs had their own cutoff and k-meshes, with no correction. The electrons' responses are plain r²SCAN's. The spectrum is of independent electrons on a finer mesh, with the empty bands raised by HSE06's shift. Tauc's line is fitted where α is 30,000 to 200,000 per cm, and no gap is given where it ends well below the cells' lowest transitions. The index is at 633 nm, from ε∞ in a finite field, with that spectrum's dispersion.", "check_against_measurements": {"summary": "Against measurements on dense films and bulk glasses of oxides and oxynitrides, this method's mean error, and its root-mean-square error in a change, were: density 1% low and 5% (45 cases); Young's modulus 18% low and 21% (29 cases); index 1% high and 3% (34 cases); dielectric constant κ 3% low and 37% (76 cases); Tauc gap 13% low and 23% (31 cases, and 1 with no value). Over amorphous materials of all sorts, they were 1% high and 2% for 50 bond lengths, and 1% high and 13% for 53 coordination numbers. No formation energy or thermal conductivity was compared.", "properties": {"density": {"bar": "met", "least_change_taken_as_resolved": "12%"}, "Young's modulus": {"bar": "missed, with an error in a change of 21% (23% among films), against a bar of 11% and 64% for predicting no change", "least_change_taken_as_resolved": "26%"}, "refractive index": {"bar": "missed, with an error in a change of 4.1% among films, against a bar of 3.5% and 19% for predicting no change", "least_change_taken_as_resolved": "7%"}, "dielectric constant κ": {"bar": "missed, with an error in a change of 37% (45% among films), against a bar of 15% and 90% for predicting no change", "least_change_taken_as_resolved": "57%"}, "Tauc gap": {"bar": "missed, with an error in a change of 23%, against a bar of 9% and 39% for predicting no change", "least_change_taken_as_resolved": "26%"}, "mean bond length": {"bar": "missed, with an error in a change of 2.7% among films, against a bar of 2% and 22% for predicting no change", "least_change_taken_as_resolved": "4%"}, "mean coordination number": {"bar": "missed, with an error in a change of 13% (15% among films), against a bar of 10% and 69% for predicting no change", "least_change_taken_as_resolved": "17%"}}}, "atoms_in_the_cell": {"Ca": 5, "O": 66, "P": 6, "Si": 23}, "density_g_per_cm3": 2.355, "youngs_modulus_gpa": 56.051, "mean_coordination": 4.265, "mean_bond_length_angstrom": 1.763, "formation_energy_ev_per_atom": -2.913, "static_dielectric_constant": 4.833, "refractive_index": 1.499, "tauc_gap_ev": 7.146, "bulk_modulus_gpa": 27.758, "shear_modulus_gpa": 24.088, "electronic_dielectric_constant": 2.22, "hse06_gap_between_levels_at_gamma_ev": 5.804, "failures": [], "structure_from_the_learned_potential": {"cubic_cell_side_angstrom": 11.512, "positions_angstrom": {"Ca": [[4.519, 10.751, 10.836], [11.365, 7.764, 4.381], [10.854, 0.01, 5.654], [10.504, 5.025, 6.3], [2.487, 7.777, 6.573]], "O": [[3.08, 6.165, 3.811], [3.063, 4.755, 1.631], [0.881, 11.498, 1.798], [9.606, 10.471, 10.382], [1.106, 5.897, 5.393], [1.419, 0.179, 6.347], [1.448, 7.244, 11.014], [5.228, 2.818, 7.985], [8.752, 7.974, 10.437], [3.799, 6.641, 10.382], [9.692, 9.788, 6.345], [4.148, 2.461, 2.685], [2.223, 7.499, 8.679], [5.499, 0.102, 3.036], [4.474, 5.486, 8.053], [8.231, 0.694, 8.389], [0.335, 9.011, 1.206], [1.857, 2.396, 1.474], [11.199, 9.944, 3.623], [5.986, 7.337, 2.261], [6.601, 2.295, 10.118], [7.18, 3.287, 0.88], [10.274, 5.993, 3.652], [3.412, 0.272, 1.406], [3.178, 9.825, 6.63], [0.289, 3.532, 10.451], [4.575, 9.124, 3.303], [3.621, 7.463, 1.622], [7.876, 9.626, 8.563], [0.215, 4.421, 7.9], [5.769, 10.592, 5.303], [9.95, 10.852, 1.418], [5.867, 4.488, 6.189], [7.14, 9.394, 3.382], [4.793, 4.169, 10.238], [0.431, 8.736, 6.478], [8.605, 4.694, 5.032], [2.085, 3.756, 3.832], [5.216, 9.296, 0.889], [5.625, 1.263, 0.772], [6.168, 1.721, 5.868], [8.432, 4.718, 2.545], [9.697, 3.595, 0.392], [10.038, 1.795, 6.778], [10.568, 6.82, 0.476], [10.367, 8.686, 8.512], [6.518, 11.098, 10.228], [3.097, 9.07, 10.505], [1.204, 6.69, 2.032], [8.181, 5.737, 0.182], [4.0, 1.647, 9.944], [2.738, 11.416, 8.497], [8.484, 7.99, 1.556], [7.924, 6.819, 3.859], [3.394, 4.604, 5.959], [9.99, 7.265, 6.4], [5.898, 11.279, 7.735], [4.668, 6.773, 5.971], [8.232, 0.912, 0.304], [1.687, 2.298, 8.675], [9.527, 2.752, 9.325], [10.671, 1.249, 11.175], [2.358, 4.665, 9.453], [7.834, 3.144, 7.407], [3.856, 0.675, 6.356], [1.881, 0.658, 10.875]], "P": [[10.464, 8.623, 6.919], [8.856, 5.515, 3.822], [4.641, 5.398, 6.507], [2.714, 11.218, 6.894], [2.639, 7.726, 10.088], [4.842, 8.348, 1.949]], "Si": [[6.354, 3.026, 6.831], [4.686, 1.064, 2.049], [9.133, 9.211, 9.466], [2.313, 5.073, 4.788], [8.395, 4.331, 0.967], [6.972, 1.864, 0.116], [8.991, 7.137, 0.257], [1.925, 0.844, 0.977], [7.137, 11.076, 8.782], [10.4, 2.784, 10.679], [3.816, 5.244, 9.539], [5.778, 10.204, 3.769], [2.785, 3.332, 2.414], [9.595, 0.085, 0.03], [8.99, 2.05, 7.926], [2.495, 1.196, 9.465], [11.325, 10.3, 2.087], [5.453, 0.311, 6.308], [1.057, 3.789, 9.031], [0.485, 7.48, 0.777], [7.452, 7.919, 2.777], [5.164, 2.732, 9.581], [2.747, 6.224, 2.241]]}}, "structure_relaxed_by_dft": {"cubic_cell_side_angstrom": 11.376, "positions_angstrom": {"Ca": [[4.547, 10.7, 10.704], [11.08, 7.597, 4.271], [10.646, 0.047, 5.677], [10.373, 4.769, 6.209], [2.401, 7.796, 6.416]], "O": [[2.958, 6.151, 3.746], [3.3, 4.611, 1.661], [0.964, 11.144, 1.747], [9.588, 10.305, 10.207], [1.0, 5.757, 5.318], [1.388, 0.354, 6.202], [1.31, 7.489, 10.822], [5.145, 3.01, 7.811], [8.453, 7.883, 10.403], [3.666, 6.704, 10.32], [9.433, 9.681, 6.362], [4.263, 2.348, 2.714], [2.207, 7.555, 8.527], [5.696, 0.074, 2.98], [4.502, 5.681, 7.963], [8.298, 0.73, 8.122], [0.276, 8.57, 1.716], [1.927, 2.269, 1.552], [10.998, 9.96, 3.785], [5.832, 7.203, 2.273], [6.59, 2.379, 9.838], [7.069, 2.99, 0.747], [10.04, 5.762, 3.55], [3.457, 0.14, 1.514], [3.106, 9.837, 6.416], [0.364, 3.56, 10.484], [4.531, 9.088, 3.271], [3.499, 7.451, 1.616], [7.643, 9.589, 8.595], [0.084, 4.522, 7.987], [5.767, 10.549, 5.32], [9.902, 10.538, 1.388], [5.875, 4.653, 6.083], [7.101, 9.145, 3.493], [4.805, 4.296, 10.118], [0.301, 8.619, 6.401], [8.473, 4.382, 4.968], [2.181, 3.663, 3.838], [5.2, 9.173, 0.847], [5.535, 1.103, 0.634], [6.2, 1.839, 5.8], [8.113, 4.516, 2.519], [9.63, 3.474, 0.55], [10.035, 2.086, 6.68], [10.389, 6.68, 0.347], [10.061, 8.395, 8.402], [6.645, 11.373, 10.181], [3.076, 9.149, 10.323], [1.231, 6.207, 1.72], [8.018, 5.515, 0.145], [3.989, 1.772, 9.762], [2.717, 0.002, 8.327], [8.369, 7.7, 1.648], [7.7, 6.535, 3.927], [3.387, 4.713, 5.947], [9.75, 7.137, 6.201], [5.816, 11.357, 7.742], [4.634, 6.892, 5.826], [8.302, 0.866, 0.34], [1.581, 2.329, 8.624], [9.49, 2.69, 9.34], [10.728, 1.174, 11.111], [2.382, 4.691, 9.269], [7.786, 3.271, 7.426], [3.836, 0.813, 6.227], [2.024, 0.615, 10.777]], "P": [[10.2, 8.462, 6.814], [8.641, 5.25, 3.779], [4.638, 5.545, 6.42], [2.675, 11.226, 6.733], [2.566, 7.815, 9.941], [4.762, 8.281, 1.931]], "Si": [[6.348, 3.187, 6.727], [4.773, 0.971, 2.028], [8.94, 9.05, 9.397], [2.281, 5.025, 4.747], [8.19, 4.09, 0.942], [6.913, 1.537, 11.222], [8.793, 6.927, 0.267], [1.999, 0.726, 1.026], [7.142, 11.135, 8.664], [10.376, 2.731, 10.698], [3.804, 5.348, 9.416], [5.797, 10.068, 3.802], [2.907, 3.217, 2.441], [9.622, 0.011, 0.047], [8.984, 2.194, 7.859], [2.491, 1.255, 9.35], [11.208, 10.085, 2.225], [5.434, 0.46, 6.251], [1.025, 3.844, 9.012], [0.434, 7.263, 0.778], [7.313, 7.668, 2.85], [5.144, 2.873, 9.412], [2.777, 6.067, 2.148]]}}, "run_times": ["melt and quench on the learned potential PET-MAD-S 1.6 (with VASP's single points, to correct its pressure), 5 runs (98 to 102 atoms): 5,113 to 14,412 s each on 4 vCPUs (AMD EPYC).", "r²SCAN+rVV10 relaxation in VASP, 6 runs (98 to 102 atoms): 267 to 1,969 s each on 16 vCPUs (AMD EPYC, Intel Xeon).", "r²SCAN response to a field in VASP, 4 runs (98 to 102 atoms): 835 to 1,797 s each on 16 vCPUs (AMD EPYC, Intel Xeon).", "r²SCAN response to a field in VASP (again, by damped steps, as the Born charges had missed their sum rule), 3 runs (98 to 100 atoms): 1,190 to 2,607 s each on 16 vCPUs (AMD EPYC, Intel Xeon).", "r²SCAN+rVV10 force constants in VASP, 4 runs (98 to 102 atoms): 696 to 1,358 s each on 16 vCPUs (AMD EPYC, Intel Xeon).", "r²SCAN+rVV10 elastic constants in VASP, 6 runs (98 to 102 atoms): 919 to 2,211 s each on 16 vCPUs (AMD EPYC, Intel Xeon).", "HSE06 levels in VASP, 4 runs (98 to 102 atoms): 136 to 267 s each on 16 vCPUs (AMD EPYC, Intel Xeon).", "r²SCAN optical spectrum in VASP, 4 runs (98 to 102 atoms): 435 to 802 s each on 16 vCPUs (AMD EPYC, Intel Xeon).", "melt and quench on the learned potential PET-MAD-S 1.6 (100 atoms): 5,937 s on 4 vCPUs (AMD EPYC)."]}